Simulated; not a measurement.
{"formula": "Rb2CeCuCl8", "space_group": "P-1", "property": "electric field gradients and quadrupole couplings", "method": {"name": "r²SCAN+U+rVV10 (U = 3 eV on Cu)", "program": "dft", "known_error": "In our tests on 74 crystals, none a known magnet or with a U, 83 quadrupole couplings lay typically 10% from the measured ones, but small ones can be far off, and in four salts with nearly degenerate d orbitals Fe's Mössbauer splittings were mostly 1.6 to 3 times too large."}, "notes": ["The gradients are for atoms at rest. Vzz is the tensor's principal value of largest size. A coupling is the size of eQVzz/h, for the isotope's tabulated quadrupole moment Q (Stone, IAEA, INDC(NDS)-0833, 2021). A site's number counts its element's sites in the structure's order.", "Spin–orbit coupling is left out, which can move the gradients at and beside Ce. In our tests it moved some heavy elements' by next to nothing, and Bi's in Bi₂Se₃ by over half.", "The gradients are those of the magnetic state, whose order, uneven filling of the orbitals or slight distortion can give a site a gradient or an asymmetry that the structure's symmetry forbids. Where it makes a site's atoms differ, the largest is given. An NQR line leaves out the hyperfine field of that order, which would split it.", "The remaining notes are on the crystal's structure and ground state.", "In our tests on five chlorides and bromides, the gap in r²SCAN with a U was up to 1.5 eV too narrow.", "r²SCAN+U+rVV10 can choose the wrong magnetic order, or give one to a crystal that really has none."], "caution": "Some of these results are doubtful; see the notes after them.", "structure": {"cell": {"a": 6.727, "b": 7.486, "c": 8.028, "alpha": 75.82, "beta": 72.17, "gamma": 73.27}, "sites": [["Rb", "2i", 0.3901, 0.3609, 0.3251], ["Ce", "1a", 0, 0, 0], ["Cu", "1b", 0, 0, 0.5], ["Cl", "2i", 0.1419, 0.6921, 0.5527], ["Cl", "2i", 0.2374, 0.0268, 0.205], ["Cl", "2i", 0.1849, 0.6434, 0.015], ["Cl", "2i", 0.2775, 0.0735, 0.6974]], "relaxed_in": "r²SCAN+U+rVV10 (U = 3 eV on Cu)", "starting_structure": "a calculated one from the Alexandria database"}, "values": {"sites": {"Rb": {"Vzz_1e21_V_per_m2": -2.02, "asymmetry": 0.92, "isotope": "87Rb", "quadrupole_coupling_size_MHz": 6.51, "highest_NQR_line_MHz": 3.69}, "Ce": {"Vzz_1e21_V_per_m2": null}, "Cu": {"Vzz_1e21_V_per_m2": -12.2, "asymmetry": 0.08, "Vzz_axis": "at 90° to its shortest bond (to Cl)", "isotope": "63Cu", "quadrupole_coupling_size_MHz": 64.8, "highest_NQR_line_MHz": 32.4}, "Cl1": {"Vzz_1e21_V_per_m2": 15.6, "asymmetry": 0.3, "isotope": "35Cl", "quadrupole_coupling_size_MHz": 30.9, "highest_NQR_line_MHz": 15.7}, "Cl2": {"Vzz_1e21_V_per_m2": 9.01, "asymmetry": 0.96, "isotope": "35Cl", "quadrupole_coupling_size_MHz": 17.8, "highest_NQR_line_MHz": 10.2}, "Cl3": {"Vzz_1e21_V_per_m2": 4.21, "asymmetry": 0.23, "isotope": "35Cl", "quadrupole_coupling_size_MHz": 8.32, "highest_NQR_line_MHz": 4.19}, "Cl4": {"Vzz_1e21_V_per_m2": 3.45, "asymmetry": 0.73, "isotope": "35Cl", "quadrupole_coupling_size_MHz": 6.81, "highest_NQR_line_MHz": 3.7}}}, "ground_state": {"method": "r²SCAN+U+rVV10", "program": "dft", "energy_above_hull_meV_per_atom": 62, "magnetic_order": "antiferromagnetic"}, "notes_on_the_results": {"notes": ["In 10²¹ V/m², Vzz comes out as +9.66 (asymmetry 0.19) at Ce. That isn't given as a value, since the f shell may be partly filled, and this calculation can't be relied on for which of its orbitals are filled.", "By Löwdin's projections, Cu's d orbitals hold 9.40 electrons, and dxy + dx²−y² − (dxz + dyz)/2 − dz² is −0.53, with z along the axis of Vzz. These counts move charge from anions to cations, so they compare only between sites with like neighbours, and to about 0.03 electron. A positive imbalance makes Vzz more positive, but uneven p orbitals, which aren't counted, often outweigh it.", "Where the asymmetry is near 1, Vzz's sign and axis say little.", "The remaining notes are on the crystal's structure and ground state.", "The electrons with a U may settle in several states, and this is the lowest that a search found in this cell."]}, "run_times": {"this_property": ["r²SCAN+U+rVV10 single point with electric field gradients (24 atoms, 72 k-points, spin-polarised): 1.7 min on 16 vCPUs (Intel Xeon).", "r²SCAN+U+rVV10 single point (24 atoms, 72 k-points, spin-polarised): 61 s on 16 vCPUs (AMD EPYC).", "Together these used 43 vCPU-minutes."]}}